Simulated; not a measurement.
{"material": "amorphous Si₅₆Zr₂₃B₂₁ oxide", "nominal_atomic_percent": {"B": 7.25, "O": 65.46, "Si": 19.34, "Zr": 7.94}, "how_its_cells_were_made": "The learned potential PET-MAD-S 1.6 cooled 6 melts of about 100 atoms (starting temperature 4000 to 4500 K) at 110 to 120 K/ps, with its pressure corrected to DFT's, to 45% of their starting temperature, and then to 300 K in a few ps. VASP, in r²SCAN+rVV10 without spin, then relaxed each glass's atoms and volume at 0 K. Springs kept the hot anions from pairing. So fast a quench leaves more disorder than a real glass has, and the composition may really crystallise or unmix.", "cell": "Number 3 of 6. One cell's values scatter about the glass's.", "atoms_in_the_cell": {"B": 8, "O": 66, "Si": 19, "Zr": 8}, "structure": {"method": "A learned potential's quench, last relaxed in r²SCAN+rVV10 by our DFT code.", "cubic_cell_side_angstrom": 11.199, "positions_angstrom": {"B": [[0.18, 5.08, 8.02], [4.55, 3.03, 0.37], [8.04, 2.11, 6.51], [4.48, 7.72, 5.61], [0.65, 7.65, 0.19], [3.62, 2.52, 7.98], [9.36, 2.64, 0.22], [4.57, 9.37, 10.29]], "O": [[0.11, 3.59, 3.73], [2.34, 0.37, 10.66], [4.46, 1.85, 10.89], [0.77, 7.36, 10.08], [4.63, 6.82, 2.74], [7.1, 5.98, 9.87], [6.53, 8.49, 2.37], [11.09, 6.42, 7.8], [9.0, 4.55, 2.69], [1.28, 8.26, 3.34], [1.33, 0.43, 3.36], [7.01, 0.52, 10.05], [7.42, 1.85, 7.73], [8.79, 8.81, 6.51], [11.08, 4.57, 9.24], [0.25, 1.32, 5.54], [4.06, 8.41, 6.7], [10.54, 3.34, 0.2], [11.15, 7.7, 5.5], [8.19, 3.18, 0.68], [11.01, 6.13, 2.77], [4.6, 4.36, 3.92], [5.95, 11.01, 7.65], [8.26, 7.57, 4.16], [10.91, 8.54, 0.65], [10.41, 8.83, 8.57], [5.45, 8.26, 4.8], [4.92, 1.66, 4.02], [3.19, 3.63, 8.61], [7.48, 0.53, 1.49], [0.69, 4.3, 7.03], [6.87, 3.06, 2.98], [9.07, 9.3, 2.33], [1.86, 3.97, 10.84], [9.79, 1.08, 3.5], [4.47, 4.22, 10.89], [9.13, 2.83, 6.41], [3.89, 6.52, 5.26], [1.54, 7.05, 1.05], [3.55, 0.63, 1.84], [6.72, 5.27, 1.49], [5.69, 6.79, 7.92], [7.43, 10.28, 4.06], [1.26, 10.82, 8.31], [8.81, 10.04, 11.07], [3.85, 11.18, 5.72], [8.45, 7.53, 0.53], [3.11, 6.01, 9.55], [9.34, 1.36, 10.98], [4.02, 9.45, 3.02], [4.67, 10.36, 0.0], [1.86, 8.2, 7.93], [0.7, 2.04, 9.44], [2.35, 5.76, 3.25], [8.2, 6.15, 7.3], [3.05, 1.29, 8.26], [7.35, 1.6, 5.39], [1.88, 9.67, 5.38], [3.87, 9.5, 9.11], [7.78, 8.26, 8.85], [4.58, 2.6, 7.03], [9.9, 5.13, 5.04], [5.09, 8.09, 10.5], [10.75, 10.09, 4.45], [8.6, 10.74, 8.25], [4.64, 3.08, 1.71]], "Si": [[3.87, 5.81, 3.79], [10.35, 4.86, 3.49], [1.27, 6.81, 2.63], [3.15, 4.48, 9.98], [9.35, 8.84, 0.81], [8.9, 9.16, 8.05], [1.76, 0.84, 9.23], [7.23, 6.75, 8.42], [0.45, 3.44, 10.23], [3.75, 0.48, 0.27], [7.23, 0.37, 8.46], [5.12, 8.31, 3.2], [7.7, 4.09, 1.92], [5.2, 3.03, 3.19], [8.12, 0.3, 0.03], [0.43, 7.76, 8.56], [7.88, 8.88, 3.33], [11.15, 0.44, 4.21], [0.62, 8.89, 4.69]], "Zr": [[10.92, 3.24, 5.69], [9.27, 7.01, 5.79], [2.71, 10.04, 7.16], [7.87, 0.88, 3.4], [3.99, 7.47, 8.6], [3.21, 11.16, 3.65], [6.65, 6.87, 0.32], [5.44, 1.09, 6.18]]}}, "density": {"method": "The volume that VASP's r²SCAN+rVV10 gave after the learned potential's quench.", "known_error": "It was 4% from the measured density (root mean square) in 45 oxide glasses and dense films.", "g_per_cm3": 2.84}, "thermal_conductivity": {"method": "Calculated by the harmonic theory of Allen and Feldman, in r²SCAN+rVV10 without spin, by our plane-wave PAW DFT code. That relaxed the cell's atoms again at its volume, to 0.003 eV/Å, and found its force constants by perturbation theory, at 500 eV and Γ. They were interpolated to 4×4×4 wavevectors, with the long-ranged forces of the Born charges. A mode's diffusivity sums its couplings to the others by the heat flux, and we gave that sum's delta function a Gaussian's standard deviation of 1.5 meV, which is four spacings of the lower half of the modes. The modes have Bose–Einstein statistics, and the structure is frozen at every temperature. Anharmonicity, the long free paths of sound waves, any electrons' heat and a film's interfaces are left out.", "known_error": "It usually reads low, and it failed its check on films. For about 55 bulk oxide glasses at room temperature, it gave a median 0.8 of the measured value, and 0.65 to 1.1 for eight in ten. About a quarter of those were measured as diffusivities, which we multiplied by our own heat capacities. For 19 oxide and nitride films the median was 0.8 too, but that range was 0.5 to 1.6, and it predicted the changes between one laboratory's films no better than assuming none. In–Zn and In–Ga–Zn oxides read 0.45 to 0.75, and no oxide of Hf or Zr could be checked. Other temperatures are nearly unchecked, and the cold values can be much lower still, as Si₃N₄'s was at 100 K.", "at_300_k_w_per_m_k": 0.66, "along_x_y_and_z_at_300_k_w_per_m_k": [0.658, 0.668, 0.654], "by_temperature_w_per_m_k": {"100 K": 0.377, "150 K": 0.489, "200 K": 0.565, "250 K": 0.619, "300 K": 0.66, "400 K": 0.718, "500 K": 0.755, "600 K": 0.781}}, "dielectric_response": {"method": "Perturbation theory in r²SCAN+rVV10 by our DFT code, on a shifted 2×2×2 mesh, with the ions' part from the harmonic modes at Γ. One soft mode can dominate that part in a cell.", "known_error": "These weren't themselves checked against measurements. In 356 oxide cells both constants were a median 2% above those of a method in VASP, whose static constant erred by about 25% against measured oxides. That one was 1.6 to 1.8 times too high for five of nine films with much La or Zr, and only 0.4 to 0.6 of the four highest measured constants, those of Nb₂O₅, SrTa₂O₆, LaLuO₃ and a bismuth borate.", "electronic_dielectric_constant": 2.61, "static_dielectric_constant": 6.53, "mean_born_charges_e": {"B": 2.32, "O": -1.79, "Si": 3.4, "Zr": 4.4}}, "run_times": ["r²SCAN+rVV10 relaxation, perturbation theory with a field and Allen–Feldman sums in our DFT code (101 atoms): 476 s on 16 vCPUs (AMD EPYC)."]}